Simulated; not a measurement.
{"formula": "Ba4PtTi2O10", "space_group": "Cmce", "property": "relaxed structure and formation energy", "method": {"name": "r²SCAN", "program": "dft", "known_error": "On oxides and halides in our tests, it missed measured formation enthalpies by 0.07 eV per atom and volumes by 1% on average. Its competing phases and elements may have used any of our builds. Put on one zero, their energies agreed within 0.13 meV per atom in nine of ten, but about one magnetic run in fifty ended in another state."}, "notes": ["A learned potential took the relaxation's first steps, and DFT finished it. No distortion of lower symmetry was looked for, except any that an order of spins or orbitals brings, so the crystal may be unstable against one.", "The values with spin–orbit coupling rest on a further run, with no atom moved. All the others leave it out.", "The hull is built from a list of measured and predicted phases of these elements, in the same method. Most of those were relaxed by a learned potential and then loosely by DFT, which in a few left the potential's cell as it was.", "In our tests the cohesive energies of 22 transition metals missed by 0.4 eV per atom on average, and a compound carries its elements' errors in proportion.", "A label such as Ba1 counts that element's sites, in the structure's order.", "The formation energy is relative to bcc Ba, fcc Pt, ω-Ti (lower in r²SCAN than its usual form) and O₂ molecules.", "Our list of phases has no other structure of this formula, so none was compared.", "In our tests on compounds of Rh, Ir, Pd, Pt or Au with oxygen or a halogen, the gap in r²SCAN was typically 30 to 50% narrower than HSE06's, which may itself be too wide.", "With spin–orbit coupling a gap in r²SCAN is usually too narrow, so it needn't be nearer the real one than the gap without."], "caution": "Some of these results are doubtful; see the notes after them.", "structure": {"cell": {"a": 5.786, "b": 13.403, "c": 13.134}, "sites": [["Ba", "8f", 0, 0.0306, 0.3593], ["Ba", "8f", 0, 0.2346, 0.1049], ["Pt", "4a", 0, 0, 0], ["Ti", "8f", 0, 0.1368, 0.8444], ["O", "8e", 0.25, 0.3767, 0.25], ["O", "8f", 0, 0.0352, 0.151], ["O", "8f", 0, 0.2302, 0.351], ["O", "16g", 0.2251, 0.1095, 0.9615]], "relaxed_in": "r²SCAN", "before_relaxation": {"source": "a calculated one from the Materials Project", "space_group": "Cmce", "cell": {"a": 5.849, "b": 13.587, "c": 13.319}, "sites": [["Ba", "8f", 0, 0.0292, 0.3579], ["Ba", "8f", 0, 0.2344, 0.1002], ["Pt", "4a", 0, 0, 0], ["Ti", "8f", 0, 0.1388, 0.8447], ["O", "8e", 0.25, 0.3722, 0.25], ["O", "8f", 0, 0.0361, 0.1513], ["O", "8f", 0, 0.2297, 0.359], ["O", "16g", 0.2256, 0.1086, 0.9601]]}}, "values": {"formation_energy_eV_per_atom": -2.895, "energy_above_hull_meV_per_atom": 0, "cohesive_energy_eV_per_atom": 5.93, "band_gap_eV": 2.43, "gap_is_direct": true, "least_direct_gap_eV": 2.43, "density_g_per_cm3": 6.52, "volume_Å3_per_atom": 14.98, "magnetic_order": "none", "formation_energy_with_spin_orbit_eV_per_atom": -2.9, "band_gap_with_spin_orbit_eV": 2.32, "least_direct_gap_with_spin_orbit_eV": 2.32, "dimensions_of_bonding": 3, "is_polar": false, "nearest_neighbours_Å": {"Ti–O": 1.78, "Pt–O": 2.03, "Ba–O": 2.68}, "neighbours": {"Ba1": "10 O at 2.68 to 3.03 Å", "Ba2": "11 O at 2.74 to 3.37 Å", "Pt": "6 O (4 at 2.03 and 2 at 2.04 Å) [PtO₆ octahedron, angles 80 to 100°]", "Ti": "6 O (5 at 1.78 to 2.05 and 1 at 2.31 Å) [TiO₆ octahedron, uneven bonds, angles 79 to 98°]", "O1": "2 Ti at 1.91 Å (169° apart) and 4 Ba (2 at 2.90 and 2 at 3.06 Å)", "O2": "1 Pt at 2.04 Å, 1 Ti at 2.31 Å (Pt–O–Ti 78°) and 4 Ba (2 at 2.74 and 2 at 2.90 Å)", "O3": "1 Ti at 1.78 Å and 5 Ba at 2.68 to 3.37 Å", "O4": "1 Pt at 2.03 Å, 1 Ti at 2.05 Å (Pt–O–Ti 85°) and 4 Ba at 2.77 to 3.03 Å"}, "shortest_distances_of_other_pairs_Å": {"Pt–Ti": 2.74, "Ba–Ti": 3.43, "Ba–Pt": 3.43, "Ba–Ba": 3.79, "Ti–Ti": 3.81}, "lowest_mixture_of_other_formulas": [{"formula": "Ba2TiO4", "space_group": "P2_1/c", "share_of_atoms": 0.412, "formation_energy_eV_per_atom": -3.286, "structure_is_from": "the Materials Project"}, {"formula": "Ba6PtTi5O18", "space_group": "P3m1", "share_of_atoms": 0.353, "formation_energy_eV_per_atom": -3.136, "structure_is_from": "the Materials Project"}, {"formula": "BaPtO3", "space_group": "P6_3cm", "share_of_atoms": 0.235, "formation_energy_eV_per_atom": -1.738, "structure_is_by_analogy": true}], "energy_above_that_mixture_meV_per_atom": -26}, "measured": ["Measured: volume 14.81 Å³/atom (diffraction)."], "notes_on_the_results": {"notes": ["Through its 10 O, Ba1 shares faces with 7 Ba, 2 Pt and 3 Ti, an edge with 1 Ba, and corners with 6 Ba, 1 Pt and 3 Ti. Through its 11 O, Ba2 shares faces with 8 Ba, 1 Pt and 4 Ti, an edge with 1 Ba, and corners with 8 Ba, 2 Pt and 1 Ti. Through its 6 O, Pt shares faces with 6 Ba and 2 Ti, and corners with 6 Ba. Through its 6 O, Ti shares faces with 7 Ba and 1 Pt, and corners with 4 Ba and 2 Ti (Ti–O–Ti 169°).", "The relaxed crystal is itself among the listed phases, one from the Materials Project, and the Materials Project or the COD lists a sample in its space group.", "No moments survive from a start with parallel spins.", "The band gap is direct, at the zone-boundary point k = (0, 1, 0). The conduction bands are as low at Γ, to within 0.01 eV. Here k is in the reciprocal axes of the conventional cell.", "Its band edges weren't searched for again with spin–orbit coupling, so its gap with that may be too wide."]}, "run_times": {"relaxation_and_ground_state": ["The learned potential PET-MAD, first guess at the structure, which DFT may not use (34 atoms): 16 s on 4 vCPUs (Intel Xeon).", "r²SCAN single point, 3 runs (34 atoms): from 12 s (16 k-points) to 51 s (80 k-points) on 4 vCPUs, summing to 96 s.", "r²SCAN relaxation (34 atoms, 16 k-points, 5 steps): 34 s on 4 vCPUs (Intel Xeon 6975P-C).", "r²SCAN single point with band energies, 2 runs (34 atoms, 16 k-points): 10 s (bands at 23 k-points) and 18 s (bands at 45 k-points) on 16 vCPUs (AMD EPYC).", "r²SCAN+SOC single point with band energies (34 atoms, 16 k-points, bands at 10 k-points): 38 s on 16 vCPUs (AMD EPYC).", "Together these used 27 vCPU-minutes."]}}